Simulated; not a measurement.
{"material": "Ruddlesden–Popper Sr₅Ti₄O₁₃ with 2 Ca for Sr in 2 formula units, in the lowest arrangement found, stress-free", "wanted": "its permittivity, soft modes and gap, as a capacitor's dielectric", "series": ["Ruddlesden–Popper Sr₅Ti₄O₁₃ with 2 M for Sr in 2 formula units, in the lowest arrangement found, stress-free: M changes", "Ruddlesden–Popper Sr₅Ti₄O₁₃ with n times 1 Ca for Sr, in the lowest arrangement found, stress-free: the share changes"], "method": "Plane-wave PAW DFT in VASP 6.6.1 (a patched build, r10), at 0 K and without spin, in a neutral periodic cell, Sr₈Ca₂Ti₈O₂₆. It has a cutoff of 600 eV, mostly the GW potentials, a correction for Pulay stress, and 16 k-points, moved a quarter of a step off Γ. The learned potential PET-MAD relaxed all 15 distinct arrangements of the added and missing atoms. It then searched for distortions from 241 shaken starts, and PBEsol relaxed its lowest 6 minima and went on from the lowest. The arrangements had two searches, of which the second and longer favoured symmetric ones, and replaced the first only if PBEsol put it 3 meV per formula unit lower. As the cell repeats, its added Ca atoms form endless sheets of sites under 4 Å apart. Each functional relaxed the atoms and the lattice itself, and went on downhill wherever a vibration at Γ was unstable, alone or with a strain, whose stiffness was taken from the learned potential. So only distortions with this cell's period were tried. Force constants are by central differences: along all 129 directions in PBEsol, and along the soft and polar ones (26 in r²SCAN+rVV10 and 27 in the LDA) in the others, with PBEsol's between the rest. Optical permittivities and Born charges are by perturbation theory, which VASP doesn't have for meta-GGAs. So each permittivity that is labelled r²SCAN+rVV10 has that functional's structure and forces, but PBEsol's optical part and Born charges on that structure. For fields of 1 MV/cm, the atoms are relaxed at fixed strain under the field's forces on their zero-field Born charges, with the symmetry that the field leaves. Gaps are on a finer mesh through Γ. A hybrid's is for the r²SCAN+rVV10 structure, as PBEsol's gap there plus the hybrid's change from it on a coarse mesh. The dielectric-dependent hybrid is PBE0 with its share of exact exchange set to 1 over PBEsol's mean optical permittivity there.", "definitions": "Permittivities are relative and at fixed strain, for one domain with classical ions at 0 K, and have no part from moving walls, hopping defects or carriers. a, b and c are the conventional axes of the ideal Ruddlesden–Popper structure, as this cell deforms them. Where it shears them, values along a, b and c are along the three perpendicular directions that lie nearest to them. A mean is a third of the trace. A numerical range is for every force constant being 0.1 eV/Å² stiffer or softer, and a permittivity is given as over a value where a direction that carries a dipole is too flat to resolve. The permittivity between two fields is the change in electric displacement over the change in field, each applied to the relaxed cell. An axis's soft mode is the lowest transverse vibration that gives at least a tenth of the ions' permittivity along it, or else the one that gives most. Where several give about a tenth, a slight change in the forces can change which that is. A negative frequency is an imaginary one. A polar distortion is one that allows a polarisation which the ions on their ideal sites wouldn't, and may be only a dopant's off-centring. Shifts are from the nearest ideal sites, less the anions' mean shift. Their polarisation has no part from the electrons, and includes that of the atoms that move around a dopant or vacancy, which isn't ferroelectricity. Space groups hold within 0.012 Å, and coordinations are Hoppe's effective ones. A cell's framework is the bonds of the cations on Ti's sites, up to 1.3 times each one's mean length. The cell counts as its phase while it keeps most of the ideal framework's bonds, gains few others, and keeps roughly its shape, so it may be tilted, distorted, or rebuilt around a dopant.", "known_errors": ["Against measurements, where the first method is judged by marks that were set beforehand. In these checks alone, a cell with any polar distortion counts as having a 1/ε of 0, since none of the measured crystals is ferroelectric.", "1/ε of titanates and KTaO₃ at room temperature, in r²SCAN+rVV10, PBEsol and the LDA: 5 values are off by a mean 46%, 61% and 32%, or with signs −43%, −61% and −12% (mark 20%). That misses. Scored again afterwards, with each polar cell's own permittivity: 5 values are off by a mean 36%, 42% and 32%, or with signs −33%, −41% and −12%.", "1/ε of rutile, titanates and BaZrO₃ under 50 K, in r²SCAN+rVV10, PBEsol and the LDA: 6 values are off by a mean 32%, 49% and 31%, or with signs −27%, −49% and −2.7% (mark 20%). That misses.", "1/ε between undoped oxides or their axes, in r²SCAN+rVV10, PBEsol and the LDA: 20 changes are off by 23%, 24% and 26% of their mean size (mark 50%); the sign is right in 20, 20 and 20 of 20 (mark 80%). That passes. Scored again afterwards, with each polar cell's own permittivity: 20 changes are off by 24%, 26% and 26% of their mean size; the sign is right in 20, 19 and 20 of 20.", "1/ε with doping or alloying, in rutile, perovskites and MgO, where Al in rutile has only a sign, in r²SCAN+rVV10, PBEsol and the LDA: 7 changes are off by 132%, 122% and 136% of their mean size (mark 50%); the sign is right in 8, 5 and 7 of 10 (mark 80%). That misses. Scored again afterwards, with each polar cell's own permittivity: 7 changes are off by 62%, 72% and 63% of their mean size; the sign is right in 8, 6 and 7 of 10.", "Whether a crystal, alloy or strained film is ferroelectric when cold, in r²SCAN+rVV10, PBEsol and the LDA: it's right in 17, 15 and 17 of 19 (mark 80%). That passes.", "SrTiO₃'s permittivity between ±1 MV/cm at room temperature, from a fit that is probably extrapolated, and which of two directions in rutile a field lowers more, in r²SCAN+rVV10, PBEsol and the LDA: 1 value is off by 39%, 54% and 17%, or with signs 39%, 54% and 17% (mark 30%); the sign is right in 1, 1 and 1 of 1 (mark 100%). That misses.", "Undoped oxides' soft modes at room temperature, in r²SCAN+rVV10, PBEsol and the LDA: 11 values are off by a mean 17%, 27% and 15%, or with signs −14%, −27% and −9% (mark 15%). That misses.", "Undoped oxides' lattice constants at room temperature, in r²SCAN+rVV10, PBEsol and the LDA: 12 values are off by a mean 0.2%, 0.3% and 1.2%, or with signs −0.2%, −0.3% and −1.2% (mark 0.5%). That passes.", "Undoped oxides' optical permittivity, which for the first method is PBEsol's on its structure, in r²SCAN+rVV10, PBEsol and the LDA: 7 values are off by a mean 15%, 16% and 15%, or with signs 15%, 16% and 15% (mark 10%). That misses.", "Undoped oxides' gaps, mostly optical ones, in HSE06, the dielectric-dependent hybrid, r²SCAN+rVV10, PBEsol and the LDA: 18 values are off by a mean 8%, 6%, 29%, 42% and 40%, or with signs −2.6%, 3.0%, −29%, −42% and −40% (mark 10%); 11 changes are off by 38%, 20%, 38%, 48% and 43% of their mean size (mark 50%); the sign is right in 10, 11, 10, 9 and 10 of 11 (mark 80%). That passes.", "A ferroelectric cell's permittivity is that of one frozen domain. So a dopant or strain that makes it more polar can lower it here, and yet raise it at room temperature, by bringing the Curie point nearer. No such permittivity has a check against measurements.", "A finer k-mesh moved a soft mode's force constant by up to 0.1 eV/Å² in rutile, anatase and SrTiO₃, which is about 3% of a permittivity of 100, and 30% of one of 1,000. Equivalent axes can differ by as much. Four cases were repeated whole on finer meshes, which moved their gaps by under 1%.", "In the first 63 repeats in Quantum ESPRESSO, with other potentials, PBEsol's 1/ε differed by a median 3%. Soft crystals differed more: KTaO₃'s permittivity was about 330 here and 2,500 there, and BaO's 109 and 75.", "A doped cell is one arrangement, and not an average over them. So the arrangement, and the cell's shape, can decide the sign of a change, and of a trend with the share.", "The learned potential slightly favours polar forms. Of the first 135 cells that were searched again from another seed, two ended lower, by 1 and 4 meV per formula unit. "], "doubts": ["Some of these results are doubtful; see the notes after them."], "static_permittivity_along_a_b_c": {"r²SCAN+rVV10": [264, 264, 49.0], "PBEsol": [530, 530, 51.1], "LDA": [161, 161, 43.9]}, "mean_static_permittivity": {"r²SCAN+rVV10": 192, "PBEsol": 370, "LDA": 122}, "principal_static_permittivities": {"r²SCAN+rVV10": [48.9, 249, 280], "PBEsol": [50.7, 420, 640], "LDA": [43.7, 143, 179]}, "optical_permittivity_along_a_b_c": {"PBEsol on the r²SCAN+rVV10 structure": [5.84, 5.84, 5.66], "PBEsol": [5.81, 5.81, 5.64], "LDA": [5.85, 5.85, 5.67]}, "along b (the most polarisable axis in PBEsol)": {"static_permittivity's_numerical_range": {"r²SCAN+rVV10": [233, 308], "PBEsol": [402, 820], "LDA": [149, 176]}, "permittivity_between_fields_of_±1_MV_per_cm": {"r²SCAN+rVV10": 141, "PBEsol": 154, "LDA": 120}, "polarisation_gained_in_each_field_uC_per_cm2": {"r²SCAN+rVV10": [11.71, 13.08], "PBEsol": [12.74, 14.42], "LDA": [10.39, 10.73]}, "energy_stored_in_each_field_J_per_cm3": {"r²SCAN+rVV10": [4.59, 5.45], "PBEsol": [4.45, 5.1], "LDA": [4.53, 4.79]}}, "soft_mode_along_a_b_c_per_cm": {"r²SCAN+rVV10": [60, 60, 201], "PBEsol": [40, 40, 169], "LDA": [77, 77, 178]}, "its_share_of_the_ions'_permittivity": {"r²SCAN+rVV10": [0.15, 0.15, 0.14], "PBEsol": [0.45, 0.45, 0.11], "LDA": [0.11, 0.11, 0.12]}, "the_cell's_lowest_and_highest_optical_vibration_per_cm": {"PBEsol": [33, 815]}, "gap_eV": {"r²SCAN+rVV10": 2.23, "PBEsol": 1.84, "LDA": 1.85, "HSE06": 3.36, "dielectric-dependent hybrid": 3.38}, "dielectric-dependent_hybrid's_share_of_exact_exchange": 0.173, "space_group": {"r²SCAN+rVV10": "Cc, with a polar distortion", "PBEsol": "Cc, with a polar distortion", "LDA": "Cc, with a polar distortion"}, "a_b_c_A": {"r²SCAN+rVV10": [3.891, 3.891, 35.425], "PBEsol": [3.889, 3.889, 35.297], "LDA": [3.853, 3.853, 34.954]}, "angles_deg": {"r²SCAN+rVV10": [89.8, 90.2, 89.9], "PBEsol": [89.7, 90.3, 89.9], "LDA": [89.7, 90.3, 89.8]}, "volume_per_formula_unit_A3": {"r²SCAN+rVV10": 268.19, "PBEsol": 266.93, "LDA": 259.4}, "mean_polar_shift_of_Ti_along_a_b_c_A": {"r²SCAN+rVV10": [-0.021, 0.021, 0.006], "PBEsol": [-0.027, 0.027, 0.004], "LDA": [-0.022, 0.022, 0.004]}, "polarisation_of_the_ions'_shifts_by_formal_charges_uC_per_cm2": {"r²SCAN+rVV10": 5.6, "PBEsol": 6.9, "LDA": 6.1}, "mean_angle_at_the_anions_that_join_octahedra_deg": {"r²SCAN+rVV10": 172.0, "PBEsol": 170.3, "LDA": 169.8}, "what_explains_them_in_r²SCAN+rVV10": {"by_element": {"Sr": {"mean_bond_A": 2.704, "shortest_bond_A": 2.386, "coordination": 10.7, "largest_shift_A": 0.09, "mean_PBEsol_born_charge_along_a_b_c_e": [2.5, 2.5, 2.51]}, "Ca": {"mean_bond_A": 2.454, "shortest_bond_A": 2.349, "coordination": 6.5, "largest_shift_A": 0.19, "mean_PBEsol_born_charge_along_a_b_c_e": [2.33, 2.33, 3.16]}, "Ti": {"mean_bond_A": 1.951, "shortest_bond_A": 1.895, "coordination": 5.9, "largest_shift_A": 0.15, "mean_PBEsol_born_charge_along_a_b_c_e": [7.04, 7.04, 6.38]}, "O": {"largest_shift_A": 0.36, "mean_PBEsol_born_charge_along_a_b_c_e": [-3.12, -3.12, -2.98]}}, "framework's_bonds": {"ideal": 48, "lost": 0, "new": 0}, "valence_edge": {"over_the_mean_potential_at_the_oxygen_cores_eV": 122.14, "elements'_shares": {"O": 0.98}}, "conduction_edge": {"over_the_mean_potential_at_the_oxygen_cores_eV": 124.37, "elements'_shares": {"Ti": 0.95}}}, "changes": {"from": "Ruddlesden–Popper Sr₅Ti₄O₁₃, stress-free", "1000 over the mean static permittivity": {"r²SCAN+rVV10": 2.7, "PBEsol": 1.6, "LDA": 3.4, "methods_agree_on_the_sign": "yes"}, "the permittivity between fields of ±1 MV/cm along the most polarisable axis": {"r²SCAN+rVV10": -26.0, "PBEsol": -37.0, "LDA": -30.0, "methods_agree_on_the_sign": "yes"}, "the gap, in eV": {"r²SCAN+rVV10": -0.02, "PBEsol": 0.0, "LDA": 0.01, "HSE06": -0.02, "dielectric-dependent hybrid": -0.01, "methods_agree_on_the_sign": "too close to tell"}}, "r²SCAN+rVV10_structure": {"cell_A": [[3.895, 3.895, 0.0], [3.887, -3.887, -0.015], [-1.912, -1.983, -17.712]], "fractional_positions": {"Sr": "0.2169 0.4941 0.4289; 0.1086 0.4991 0.2180; 0.0001 0.5027 0.0000; 0.7120 0.9941 0.4289; 0.6094 0.9991 0.2180; 0.3902 0.0041 0.7824; 0.4999 0.0027 0.0000; 0.8922 0.5041 0.7824", "Ca": "0.2703 0.9734 0.5742; 0.8038 0.4734 0.5742", "Ti": "0.3322 0.4892 0.6674; 0.4460 0.5030 0.8893; 0.1660 0.9964 0.3317; 0.8351 0.9892 0.6674; 0.0555 0.0010 0.1099; 0.9433 0.0030 0.8893; 0.6657 0.4964 0.3317; 0.5545 0.5010 0.1099", "O": "0.0663 0.2802 0.6785; 0.1122 0.7802 0.6785; 0.1979 0.2481 0.8838; 0.1858 0.7481 0.8838; 0.2271 0.5258 0.5620; 0.4234 0.5051 0.7796; 0.4135 0.2459 0.3257; 0.5515 0.2278 0.6584; 0.3040 0.2535 0.1144; 0.7046 0.2606 0.8961; 0.2389 0.9959 0.4422; 0.8350 0.0258 0.5620; 0.0912 0.9985 0.2198; 0.8562 0.0051 0.7796; 0.0238 0.0020 0.9997; 0.4122 0.7459 0.3257; 0.6069 0.7278 0.6584; 0.3104 0.7535 0.1144; 0.6914 0.7606 0.8961; 0.9166 0.7463 0.3330; 0.9164 0.2463 0.3330; 0.8057 0.7473 0.1051; 0.7994 0.2473 0.1051; 0.7032 0.4959 0.4422; 0.6286 0.4985 0.2198; 0.4759 0.5020 0.9997"}}, "notes_on_the_results": {"doubts": ["In PBEsol a vibration that carries a dipole is so soft that the static permittivity along b (the most polarisable axis in PBEsol) is uncertain by more than 20%.", "The functionals differ more than twofold on the static permittivity along b (the most polarisable axis in PBEsol).", "In r²SCAN+rVV10, PBEsol and the LDA the cell is polar, so its permittivity may be a frozen ferroelectric's, and far from that at room temperature."]}, "run_times": ["a search with the learned potential PET-MAD (44 atoms): 343 s on 16 vCPUs (AMD EPYC).", "a search with the learned potential PET-MAD (44 atoms): 539 s on 32 vCPUs (AMD EPYC).", "PBEsol relaxation in VASP, 7 runs (44 atoms): 757 to 1,368 s each on 32 vCPUs (AMD EPYC, Intel Xeon).", "PBEsol forces on displaced atoms in VASP, 23 runs (44 atoms): 888 to 2,006 s each on 32 vCPUs (AMD EPYC, Intel Xeon).", "r²SCAN+rVV10 relaxation in VASP, 2 runs (44 atoms): 2,070 to 2,395 s each on 32 vCPUs (AMD EPYC).", "PBEsol permittivity and Born charges by perturbation theory in VASP, 2 runs (44 atoms): 3,704 to 7,331 s each on 32 vCPUs (AMD EPYC).", "r²SCAN+rVV10 forces on displaced atoms in VASP, 19 runs (44 atoms): 916 to 2,454 s each on 32 vCPUs (AMD EPYC, Intel Xeon).", "r²SCAN+rVV10 relaxation under constant forces in VASP, 6 runs (44 atoms): 2,123 to 3,686 s each on 32 vCPUs (AMD EPYC).", "r²SCAN+rVV10 levels on a fine mesh in VASP (44 atoms): 887 s on 32 vCPUs (AMD EPYC).", "PBEsol relaxation under constant forces in VASP, 4 runs (44 atoms): 1,283 to 1,371 s each on 32 vCPUs (AMD EPYC).", "PBEsol levels on a fine mesh in VASP, 2 runs (44 atoms): 339 to 534 s each on 32 vCPUs (AMD EPYC).", "LDA relaxation in VASP (44 atoms): 1,176 s on 32 vCPUs (AMD EPYC).", "LDA forces on displaced atoms in VASP, 7 runs (44 atoms): 1,130 to 2,352 s each on 32 vCPUs (AMD EPYC, Intel Xeon).", "LDA permittivity and Born charges by perturbation theory in VASP (44 atoms): 10,973 s on 32 vCPUs (AMD EPYC).", "LDA relaxation under constant forces in VASP, 4 runs (44 atoms): 563 to 1,888 s each on 32 vCPUs (AMD EPYC).", "LDA levels on a fine mesh in VASP (44 atoms): 514 s on 32 vCPUs (Intel Xeon).", "HSE06 single point in VASP (44 atoms): 3,126 s on 32 vCPUs (AMD EPYC).", "dielectric-dependent hybrid single point in VASP (44 atoms): 2,776 s on 32 vCPUs (Intel Xeon)."]}